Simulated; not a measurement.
{"formula": "MgZn2As2", "space_group": "P-3m1", "property": "Seebeck coefficient against doping and temperature", "of": {"carriers": "electrons"}, "method": {"name": "Boltzmann equation at a constant relaxation time, on HSE06's bands with spin–orbit coupling, as our own script fitted them to its levels and r²SCAN's", "program": "The DFT code and BoltzTraP2 26.3.1", "known_error": "In our tests on 16 doped crystals with gaps under 1 eV in r²SCAN, it missed 66 measured coefficients by 20 μV/K in the median, and nine in ten by under 70."}, "notes": ["BoltzTraP2 interpolated the bands from 503 k-points that symmetry leaves distinct, and misses further points near the edges by about 1 meV.", "The undoped values hang on the gap, and the coefficient above all on the assumption that electrons and holes have the same relaxation time. At 300 K they hold only for a perfect crystal, since a real one's defects can outnumber so few carriers. At 300 K the coefficient can be tens of μV/K off, since the sums count no state over 18 kT from the Fermi level.", "Each mass is that of one parabolic band with as many electrons and the same conductivity or Seebeck coefficient. Those are of the electrons alone, and count the undoped crystal's own among them.", "The values without an axis are for grains of all orientations side by side.", "While one sign of carrier conducts, the coefficient depends on how the relaxation time changes with energy, and not on its length. The second set of values has scattering in proportion to the density of states, which in doped crystals missed measurements by more, nearly always falling short, and sometimes had the wrong sign.", "Doping only moves the Fermi level in the static crystal's bands, which is crude at 10²¹ per cm³. Phonon drag and polarons are left out, and whether the crystal can be so doped or so heated isn't calculated."], "caution": "The crystal's structure or ground state is in some doubt; see the notes after the results.", "structure": {"cell": {"a": 4.05, "c": 6.688}, "sites": [["Mg", "1a", 0, 0, 0], ["Zn", "2d", "1/3", "2/3", 0.3732], ["As", "2d", "1/3", "2/3", 0.7605]], "relaxed_in": "r²SCAN", "starting_structure": "a calculated one, made by putting other elements into a structure from the Materials Project or the Crystallography Open Database and relaxing it with the learned potential PET-OMat"}, "values": {"net_doping_per_cm3": [1e+18, 1e+19, 1e+20, 1e+21], "seebeck_coefficient_microvolt_per_K": {"300 K": [-439, -246, -88, -29], "600 K": [-519, -334, -154, -56], "900 K": [-335, -376, -205, -81]}, "seebeck_coefficient_with_scattering_by_density_of_states_microvolt_per_K": {"300 K": [-389, -199, -56, 0], "600 K": [-469, -282, -106, -10], "900 K": [-340, -320, -145, -25]}, "seebeck_coefficient_by_axis_microvolt_per_K": {"a": {"300 K": [-440, -247, -90, -35], "600 K": [-521, -338, -158, -64], "900 K": [-334, -382, -212, -89]}, "c": {"300 K": [-437, -244, -85, -15], "600 K": [-514, -329, -147, -34], "900 K": [-338, -365, -191, -56]}}, "conductivity_over_relaxation_time_1e18_per_ohm_m_s": {"300 K": [0.15, 1.5, 14, 110], "600 K": [0.15, 1.4, 14, 110], "900 K": [0.42, 1.4, 13, 100]}, "conductivity_over_relaxation_time_by_axis_1e18_per_ohm_m_s": {"a": {"300 K": [0.15, 1.4, 14, 120], "600 K": [0.14, 1.4, 14, 120], "900 K": [0.42, 1.4, 13, 120]}, "c": {"300 K": [0.17, 1.7, 15, 86], "600 K": [0.16, 1.5, 14, 84], "900 K": [0.43, 1.5, 13, 80]}}, "undoped_seebeck_coefficient_microvolt_per_K": {"300 K": -651, "600 K": -372, "900 K": -275}, "undoped_seebeck_coefficient_with_scattering_by_density_of_states_microvolt_per_K": {"300 K": -703, "600 K": -421, "900 K": -307}, "undoped_seebeck_coefficient_by_axis_microvolt_per_K": {"a": {"300 K": -609, "600 K": -359, "900 K": -271}, "c": {"300 K": -729, "600 K": -398, "900 K": -284}}, "undoped_conductivity_over_relaxation_time_1e18_per_ohm_m_s": {"300 K": 3.4e-05, "600 K": 0.03, "900 K": 0.37}, "undoped_conductivity_over_relaxation_time_by_axis_1e18_per_ohm_m_s": {"a": {"300 K": 3.3e-05, "600 K": 0.029, "900 K": 0.36}, "c": {"300 K": 3.6e-05, "600 K": 0.031, "900 K": 0.37}}, "undoped_carriers_of_each_sign_per_cm3": {"300 K": 180000000000000.0, "600 K": 1.6e+17, "900 K": 2.1e+18}, "fermi_level_above_the_conduction_band_bottom_eV": {"300 K": [-0.07, 0.0, 0.11, 0.44], "600 K": [-0.19, -0.07, 0.09, 0.43], "900 K": [-0.26, -0.15, 0.05, 0.41]}, "conductivity_mass_in_electron_masses": {"300 K": [0.18, 0.19, 0.2, 0.26], "600 K": [0.19, 0.2, 0.2, 0.27], "900 K": [0.21, 0.21, 0.22, 0.27]}, "seebeck_mass_in_electron_masses": {"300 K": [0.65, 0.66, 0.67, 0.98], "600 K": [0.67, 0.67, 0.68, 0.95], "900 K": [0.7, 0.7, 0.72, 0.93]}, "highest_power_factor_over_relaxation_time_1e10_W_per_m_K2_s": {"300 K": 12, "600 K": 33, "900 K": 67}, "doping_at_that_power_factor_per_cm3": {"300 K": 5e+19, "600 K": 1e+20, "900 K": 9e+20}, "seebeck_coefficient_at_that_power_factor_microvolt_per_K": {"300 K": -132, "600 K": -132, "900 K": -85}, "with_a_coefficient_of_at_least_100_microvolt_per_K": {"highest_power_factor_over_relaxation_time_1e10_W_per_m_K2_s": {"900 K": 66}, "doping_at_that_power_factor_per_cm3": {"900 K": 6e+20}, "seebeck_coefficient_at_that_power_factor_microvolt_per_K": {"900 K": -100}}, "gap_of_these_bands_eV": 0.58}, "ground_state": {"method": "r²SCAN", "program": "dft", "energy_above_hull_meV_per_atom": 0, "magnetic_order": "none"}, "notes_on_the_results": {"notes": ["The bands are r²SCAN's, corrected by a fit to HSE06's own levels at 51 k-points. Near the edges the fit misses a point that is left out of it by about 6 meV, on average.", "The bands have a gap of 0.58 eV, against a gap of 0.40 eV in r²SCAN with spin–orbit coupling.", "Within 0.3 eV of their bottom, the conduction bands have minima at a point near k = (0.41, 0, 0.35) (6 valleys). Here k is in the reciprocal axes of the conventional cell. Valleys with a barrier of under 15 meV between them count as one.", "The undoped crystal's own electrons and holes change the coefficient by 10 μV/K or more up to 10¹⁸ per cm³ at 600 K and up to 10¹⁹ at 900 K, and the second set's often at heavier doping and lower temperature too. Those values hang on the gap, and on giving electrons and holes the same relaxation time.", "The highest power factor is sought among the dopings of 10¹⁷ to 10²¹ per cm³ that give the coefficient the carriers' own sign, and leave the Fermi level within 0.5 eV of the gap. At 900 K its coefficient is under 100 μV/K in size, so the carriers' own conduction of heat would leave a poor thermoelectric.", "The remaining notes are on the crystal's structure and ground state.", "In r²SCAN, a gap as narrow as this crystal's is often half the real one, or less."]}, "run_times": {"this_property": ["r²SCAN+SOC single point with band energies, 4 runs (5 atoms, 240 k-points): from 7 s (bands at 54 k-points) to 33 s (bands at 187 k-points) on 16 vCPUs (Intel Xeon), summing to 75 s.", "r²SCAN+SOC single point with band energies, 3 runs (5 atoms, 240 k-points): from 14 s (bands at 6 k-points) to 20 s (bands at 12 k-points) on 4 vCPUs (Intel Xeon), summing to 52 s.", "Gaussian-process model of a hybrid's correction to the bands, 3 runs: 1 s each on 4 vCPUs (AMD EPYC), summing to 3 s.", "HSE06+SOC single point with band energies, 2 runs (5 atoms, 75 k-points, light settings): 35 s (bands at 17 k-points) and 84 s (bands at 22 k-points) on 16 vCPUs.", "BoltzTraP2, band interpolation and Boltzmann transport (5 atoms, 6 bands, 503 irreducible k-points): 25 s on 4 vCPUs (AMD EPYC).", "BoltzTraP2, band interpolation and search for valleys (5 atoms, 6 bands, 503 irreducible k-points): 23 s on 4 vCPUs (AMD EPYC).", "Together these used 59 vCPU-minutes."]}}